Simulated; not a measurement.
{"formula": "Sr3CoMn2O9", "space_group": "C2/m", "property": "magnetic moments under pressure", "method": {"name": "r²SCAN+U (U = 2.3 eV on Co and 1.7 eV on Mn), from cells of slightly less and more volume with the shape and atoms relaxed, at 0 K", "program": "dft", "known_error": "In our tests of r²SCAN on three strongly magnetic metals, the net moment's fall with pressure was within 12% of the measured one in two of them, but three times too small in YFe₂, and in 29 crystals whose d ln m/d ln V was 1 or more, another meta-GGA found no magnetic order in half, and typically differed by a factor of two in the rest."}, "notes": ["The remaining notes are on the crystal's structure and ground state.", "r²SCAN+U can choose the wrong magnetic order, or give one to a crystal that really has none.", "With a U, an order of the d orbitals can distort a crystal far more than it really does."], "caution": "Some of these results are doubtful; see the notes after them.", "structure": {"cell": {"a": 9.447, "b": 5.399, "c": 6.674, "beta": 90.36}, "sites": [["Sr", "2a", 0, 0, 0], ["Sr", "4i", 0.3333, 0, 0.6666], ["Co", "2c", 0, 0, 0.5], ["Mn", "4i", 0.3333, 0, 0.1673], ["O", "2b", 0, 0.5, 0], ["O", "4e", 0.25, 0.25, 0], ["O", "4i", 0.1728, 0, 0.328], ["O", "8j", 0.0839, 0.2533, 0.6712]], "relaxed_in": "r²SCAN+U (U = 2.3 eV on Co and 1.7 eV on Mn)", "starting_structure": "a calculated one from the Alexandria database"}, "values": {"log_moment_slope_with_log_volume": 0.11, "hydrostatic_bulk_modulus_GPa": 172}, "ground_state": {"method": "r²SCAN+U", "program": "dft", "energy_above_hull_meV_per_atom": 49, "magnetic_order": "ferromagnetic", "kind_of_order_is_decided_in_this_method": false}, "notes_on_the_results": {"notes": ["With 2% less and more volume (steps of 0.02 in ln V), and the shape and atoms relaxed, in the same magnetic order, the pressure changes by +3.59 and −3.29 GPa, which is a bulk modulus of 172 GPa. Each 1% of volume changes a by 0.35%, b by 0.32% and c by 0.34%, and the angles too.", "The integral of the spin density's size, which is 0.75 μB per atom, changes by −0.21% when squeezed and by +0.23% when stretched, so d ln m/d ln V is 0.11. The net moment doesn't change.", "Its elastic constants didn't settle whether the structure is mechanically stable, and these results are for it with its symmetry kept.", "The remaining notes are on the crystal's structure and ground state.", "The crystal's structure is within 0.1 Å of space group P-3m1.", "The crystal's relaxation began in space group P-3m1 with 15 atoms in the primitive cell, and didn't keep that symmetry.", "The ground state's Fermi level lies about 0.4 eV below a gap of about 0.6 eV, with 1 hole between them for every 15 atoms.", "The crystal comes out as a metal with its U, which suits insulators: a U favours moments, and an order of charges or orbitals that would open a gap can be missed."]}, "run_times": {"this_property": ["r²SCAN+U relaxation in a fixed cell, 7 runs (15 atoms, 486 k-points, spin-polarised): from 35 s to 91 s (both of those: 4 steps) on 16 vCPUs, summing to 7.2 min."]}}